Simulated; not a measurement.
{"step": "W(OH)Cl4* + H* → WCl4* + H2O*", "face": "W(110)", "about": "Part of a network of reactions for the thermal atomic layer deposition of W on itself. The slab was cut from the crystal at rev-vdW-DF2's lattice (a = 3.172 Å), and is 6.7 Å thick, with its lowest 50% of atoms held. In rev-vdW-DF2's tests of this slab with Cl, CO and an adatom, a finer k-mesh than the energies' moved an energy of adsorption by up to 0.04 eV (2.1%), a wider cell (where the site was the same) by 0.010 eV (0.5%), and more held layers by 0.02 eV (0.8%), where the percentages are of those energies' mean size.", "method": "Plane-wave PAW DFT in our DFT code. rev-vdW-DF2 made the structures and vibrations, from starts that learned potentials proposed, and r²SCAN+rVV10, optB88-vdW and RPBE are single points on those structures. optB88-vdW is close kin to rev-vdW-DF2, so their agreement shows little, and RPBE has no dispersion, so it binds large fragments too weakly. A star marks what is adsorbed. Each fragment is alone in its cell on a clean face, where a film that grows is crowded and rough. Energies are electronic, with no zero-point energy unless they say so. The slab is W64, with its lowest 32 atoms held, in a cell of 1.14 nm² by 25 Å, with a dipole correction. Its k-mesh is 3×3 for structures and 3×3 for energies, which are extrapolated from a Gaussian smearing of 0.2 eV. Each energy had a search for lower electronic states. rev-vdW-DF2's also tested for a magnet, and the other methods have spin only where it found one. Wavenumbers are with the slab held still, so by the reduced mass the stretch of a bond to one of its atoms is too low, by up to about half where that atom is much the lighter. Reactants and products are each at their lowest found, and apart, from runs that aren't among those timed here. Atoms count as bonded within 1.22 times the sum of their covalent radii plus 0.1 Å, and hollows of different stacking aren't told apart.", "search": "The learned potential PET-MAD began 36 scans and 80 guesses with the bonds half made, and refined the lowest. Another learned potential climbed from 32 copies of the lowest tops. DFT tried 3 of the lowest paths, and a lower one may exist. Moves between sites and conformers are taken to be faster than the step. One calculator jumped between all these structures, which is the likely cause of any warning on its trajectory's energy.", "known_errors": ["Against 15 barriers of small molecules on Ru, Rh, Ir and NiAl, derived from measurements (three are those of functionals that match molecular beams, one of them RPBE), the mean absolute error was 0.41 eV (46% of the mean size) in rev-vdW-DF2, 0.50 (55%) in r²SCAN+rVV10, 0.35 (39%) in optB88-vdW and 0.16 (18%) in RPBE. On average rev-vdW-DF2 put the 7 from the gas 0.56 eV (77%) too low, the 5 splittings on the surface 0.29 eV (31%) too low and the 3 recombinations 0.28 eV (22%) too high. In rev-vdW-DF2, 29 differences between them of over 0.2 eV (0.87 on average) were 58% off, and 86% had the right sign. So rev-vdW-DF2 missed our pass mark (0.2 eV and 25%, with differences under 50% off and 85% right in sign). RPBE met it. Trends between faces are barely tested. No measured case had a halogen, a precursor or a large ligand, or was on Mo or a silicide.", "In all 26 whole reactions that were checked against tabulated enthalpies (of metal halides, carbonyls and RuO₄), all four methods put the way from the gaseous precursor to the film too far uphill, by a mean 1.6 to 1.9 eV a molecule (47% to 57% of the mean size). Their spread doesn't show this error, and how it's shared among the steps is unknown.", "A random 162 steps were searched again on PET-MAD alone, about three times as hard and from another seed. In rev-vdW-DF2 its top was over 0.1 eV lower (about 14% of a typical barrier) in 24, and that much higher in 11. Only 10 of the lower ones were converged saddles that lead to the products, and those were at most 0.5 eV lower.", "As a test of the program alone, VASP made r²SCAN+rVV10 single points on the same structures for 1099 steps of smaller fragments without spin. Its barriers differed from our DFT code's by a mean 0.004 eV (0.6% of their mean size), and by at most 0.03."], "outcome": "On the lowest proposed path DFT couldn't converge this step's saddle, so the barrier is only an estimate, which may be too high or too low. The top is no stationary point: DFT relaxed it with its reacting coordinates held where PET-MAD's path was highest, and with springs on any other bond within the adsorbate that was about to part. ", "reaction_energy_eV": {"rev-vdW-DF2": 0.8, "r²SCAN+rVV10": 0.89, "optB88-vdW": 0.83, "RPBE": 0.76, "range": "0.13 eV, 16% of their mean size (0.09 eV without RPBE)", "signs": "agree"}, "in_rev-vdW-DF2": {"apart": {"W(OH)Cl4*": "W to 4 W; Cl to 1 W (×3); O to 2 W", "H*": "H to 3 W", "WCl4*": "W to 4 W; Cl to 1 W (×3); Cl to 2 W", "H2O*": "O to 1 W"}, "at_the_top": {"bonds_to_the_slab_Å": {"W1–W(s)": [2.57, 2.78, 2.98, 3.18], "Cl2–W(s)": [2.52], "Cl3–W(s)": [2.58, 2.62], "Cl5–W(s)": [2.52], "O6–W(s)": [2.22, 2.27], "H8–W(s)": [2.15]}, "own_bonds_Å": {"W1–Cl2": 2.38, "W1–Cl3": 2.59, "W1–Cl4": 2.32, "W1–Cl5": 2.43, "O6–H7": 0.99}, "bader_charge_e": -1.78, "bader_charges_e": {"W1": 0.99, "Cl2": -0.55, "Cl3": -0.57, "Cl4": -0.55, "Cl5": -0.55, "O6": -1.17, "H7": 0.58, "H8": 0.04}, "work_function_eV": {"clean": 5.02, "with_it": 4.79}, "d_band_centre_of_the_bonded_atoms_when_clean_eV": 0.0, "largest_move_of_a_slab_atom_Å": 0.15, "wavenumbers_cm-1": "1311i 100i 41 58 64 87 110 114 146 153 175 185 192 218 245 276 293 322 387 457 597 697 1115 3368", "structure_Å": "W1 0.00 0.00 2.19; Cl2 -2.10 1.07 2.56; Cl3 0.82 2.46 2.19; Cl4 1.71 -0.54 3.66; Cl5 -1.06 -2.15 2.60; O6 2.74 -2.74 1.73; H7 2.35 -2.70 2.64; H8 3.92 -3.06 1.39; W(s) -1.85 0.96 0.06; W(s) -0.91 -1.64 0.14; W(s) 0.97 1.00 0.02; W(s) 1.80 -1.57 0.09; W(s) -0.03 3.61 0.04; W(s) 2.76 -4.23 0.02"}}, "run_times": ["a search for a fragment's poses with the learned potential PET-MAD (71 atoms): 413 s on 16 vCPUs (AMD EPYC).", "a search for a step's saddles with the learned potential PET-MAD (72 atoms): 2,650 s on 16 vCPUs (Intel Xeon).", "rev-vdW-DF2 search for a saddle and its ends in our DFT code, with the learned potential PET-MAD choosing the steps (72 atoms): 2,937 s on 16 vCPUs (AMD EPYC).", "rev-vdW-DF2 relaxation of a slab in our DFT code (64 atoms): 78 s on 16 vCPUs (Intel Xeon).", "rev-vdW-DF2 single point on a slab in our DFT code, with a search for lower electronic states, 3 runs (64 to 72 atoms): 122 to 364 s each on 16 vCPUs (AMD EPYC, Intel Xeon).", "r²SCAN+rVV10 single point on a slab in our DFT code, with a search for lower electronic states, 2 runs (64 to 72 atoms): 132 to 151 s each on 16 vCPUs (AMD EPYC).", "optB88-vdW single point on a slab in our DFT code, with a search for lower electronic states, 2 runs (64 to 72 atoms): 45 to 76 s each on 16 vCPUs (AMD EPYC).", "RPBE single point on a slab in our DFT code, with a search for lower electronic states, 2 runs (64 to 72 atoms): 29 to 59 s each on 16 vCPUs (AMD EPYC, Intel Xeon).", "searches for saddles and their ends with a learned potential, and not DFT (72 atoms): 7 s on one shared H100.", "rev-vdW-DF2 force constants of an adsorbate by finite differences in our DFT code, 2 runs (72 atoms): 725 to 859 s each on 16 vCPUs (AMD EPYC, Intel Xeon)."]}